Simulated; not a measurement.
{"formula": "MoRh2", "space_group": "Pnma", "property": "optical response and colour of a metal", "method": {"name": "r²SCAN", "program": "dft", "known_error": "In our tests on 21 metals, its reflectance near 633 nm missed the measured one by 4 percentage points in the median, but by 19 to 28 in copper, TiN and AuAl₂, and in an earlier test by 38 in VN."}, "notes": ["The spectrum is that of independent particles, without local fields or spin–orbit coupling. The free electrons' damping isn't calculated, but taken as 0.1 eV. The transitions between bands are smeared by 0.1 eV, and their lifetimes, which would smooth peaks and dips, are left out.", "A reflectance is a flat surface's at normal incidence, and the colour is that of its mirror reflection in daylight. They and ε are means over polarisations. The film is free-standing and has that mean ε, and the sunlight is AM1.5G. The sphere is far smaller than the wavelength, and a value for a range is a mean over photon energy.", "The lowest plasmon is taken as the first energy at which ε₁ rises through zero with an ε₂ under 2, or under 5 if that zero is sharp. The strongest peak of energy loss can lie far higher. Over 8 eV ε₁ often grazes zero, so the plasmon can be many eV wide, and another zero could have counted. Its energy hasn't been tested against measurement."], "values": {"unscreened_plasma_energy_of_free_electrons_eV": 4.04, "least_unscreened_plasma_energy_over_polarisations_eV": 3.68, "polarisation_of_plasmon_and_onset": "along a", "lowest_plasmon_eV": 10.46, "interband_onset_eV": null, "reflectance_percent": {"450 nm": 68, "550 nm": 68, "633 nm": 66, "650 nm": 66}, "permittivity_at_633_nm": {"ε1": 6.5, "ε2": 51}, "interband_ε2": {"0.5 eV": 118, "0.75 eV": 78, "1 eV": 55, "1.25 eV": 52, "1.5 eV": 55, "2 eV": 51, "3 eV": 33, "5 eV": 9.5}, "colour_CIELAB": {"L*": 86, "a*": -1, "b*": 0, "C*": 1}, "sunlight_absorbed_by_an_opaque_piece_percent": 32, "daylight_through_a_10_nm_film_percent": 7, "width_of_hyperbolic_range_eV": 0.0, "absorption_of_a_small_sphere_in_water_um2_per_um3": {"400 to 700 nm": 6.2, "700 to 1350 nm": 2.4}, "mean_interband_ε2_from_800_to_2500_nm": 66}, "structure": {"cell": {"a": 4.754, "b": 4.339, "c": 8.261}, "sites": [["Mo", "4c", 0.1698, 0.25, 0.1557], ["Rh", "4c", 0.1589, 0.25, 0.8293], ["Rh", "4c", 0.1661, 0.25, 0.4929]], "relaxed_in": "r²SCAN", "starting_structure": "a calculated one from the Alexandria database"}, "ground_state": {"method": "r²SCAN", "program": "dft", "energy_above_hull_meV_per_atom": 0, "magnetic_order": "none"}, "notes_on_the_results": {"notes": ["The free electrons' plasma energy is 4.04 eV (4.7 along a, 3.7 along b and 3.7 along c). The plasmon is given for light polarised along a, where the crystal conducts best. That polarisation's ε₁ first rises through zero at 1.77 eV, but with an ε₂ of 39 that is too damped to count as a plasmon. The lowest zero that is sharp, or has little loss, is the plasmon at 10.46 eV.", "For light polarised along a, the ε₂ of the transitions between bands is already over 1 at 0.3 eV, the lowest energy that is looked at, so no onset is given. A clear window, in which it stays under 1 just above the plasmon, is looked for only where the plasmon lies under 5 eV.", "At 633 nm, depending on the polarisation, it reflects 63% along a, 68% along b and 66% along c, a contrast of 5 points.", "The absorption of a small sphere of it in water has no strong, clear peak between 0.5 and 5 eV, but rises to 39 μm² per μm³ by 5 eV. The sphere's plasmon needs ε₁ near −3.5 and a small ε₂.", "From 0.46 eV to 1.76 eV, ε₁ is negative for one polarisation and positive for another, and that is the widest of several such stretches. But to count as hyperbolic it has to be larger in size than ε₂ in both, and no such range is 0.05 eV wide. Within that stretch it comes nearest at 0.96 eV, where ε is −24 + 62i along a, 14 + 61i along b and 19 + 54i along c."]}, "run_times": {"this_property": ["r²SCAN single point with independent-particle optics (12 atoms, 336 k-points, 168-point k-mesh for the optics, 211 bands, k·p interpolation between the k-points): 3.5 min on 4 vCPUs (AMD EPYC)."]}}